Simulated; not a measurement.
{"formula": "Mg2TeSe", "space_group": "R-3m", "property": "spin–orbit splittings at the band edges", "method": {"name": "r²SCAN with spin–orbit coupling", "program": "dft", "known_error": "In our tests on 11 semiconductors with no atom heavier than tellurium, r²SCAN's split-off energies were typically 5% under the measured ones (in Carrier and Wei, arXiv:cond-mat/0403409), while its gaps are usually too narrow, and its spin splittings have had only one test against measurement (Sakano et al., arXiv:1205.3005)."}, "notes": ["The bands, and so the gap, were made self-consistent with spin–orbit coupling, with no atom moved.", "The crystal has an inversion, which with time reversal keeps every level twofold, so no band's spins are split.", "Coordinates of k are in the reciprocal axes of the conventional cell.", "The remaining notes are on the crystal's structure and ground state.", "With spin–orbit coupling a gap in r²SCAN is usually too narrow, so it needn't be nearer the real one than the gap without."], "caution": "The crystal's structure or ground state is in some doubt; see the notes after the results.", "values": {"r²SCAN_gap_without_the_coupling_eV": 1.07, "r²SCAN_gap_with_the_coupling_eV": 0.78, "valence_top_at": "Γ", "conduction_bottom_at": "zone-boundary point k = (0, 0.5, 1)", "valence_spin_splitting_meV": 0, "valence_spin_splitting_coefficient_α_eV_Å": 0, "conduction_spin_splitting_meV": 0, "conduction_spin_splitting_coefficient_α_eV_Å": 0}, "structure": {"cell": {"a": 4.042, "c": 19.822}, "sites": [["Mg", "6c", 0, 0, 0.2445], ["Te", "3a", 0, 0, 0], ["Se", "3b", 0, 0, 0.5]], "relaxed_in": "r²SCAN", "starting_structure": "a calculated one from the Alexandria database"}, "ground_state": {"method": "r²SCAN", "program": "dft", "energy_above_hull_meV_per_atom": 76, "magnetic_order": "none"}, "notes_on_the_results": {"notes": ["Without the coupling, neither edge is a threefold level that lies clear of the other bands, so no split-off energy is given.", "The remaining notes are on the crystal's structure and ground state.", "Another structure of this formula, one from Alexandria in space group I-42d, lies 62 meV per atom below the crystal.", "Without spin–orbit coupling, a narrow gap in r²SCAN of a compound of Sb, Te, Hg or Tl can be too wide as well as too narrow."]}, "run_times": {"this_property": ["r²SCAN+SOC single point with band energies (4 atoms, 108 k-points, with a search for the band edges over many further k-points): 6 s on 16 vCPUs (AMD EPYC)."]}}